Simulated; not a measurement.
{"formula": "La2Au3Ge5", "space_group": "Ibam", "property": "relaxed structure and formation energy", "method": {"name": "r²SCAN", "program": "our DFT code", "known_error": "On alloys and other crystals with few anions or none in our tests, it missed measured formation enthalpies by 0.05 eV per atom and volumes by 1.5% on average. Its competing phases and elements may have used any of our builds. Put on one zero, their energies agreed within 0.13 meV per atom in nine of ten, but about one magnetic run in fifty ended in another state."}, "notes": ["A learned potential took the relaxation's first steps, and DFT finished it. No distortion of lower symmetry was looked for, except any that an order of spins or orbitals brings, so the crystal may be unstable against one.", "The values with spin–orbit coupling rest on a further run, with no atom moved. All the others leave it out. In our tests on six compounds, our DFT code and VASP differed by 0.01 eV per atom on average in the coupling's effect on the formation energy.", "The hull is built from a list of measured and predicted phases of these elements, in the same method. Most of those were relaxed by a learned potential and then loosely by DFT, which in a few left the potential's cell as it was.", "In our tests the cohesive energies of 22 transition metals missed by 0.4 eV per atom on average, and a compound carries its elements' errors in proportion.", "The states at the Fermi level are averaged over about 0.1 eV.", "A label such as Au1 counts that element's sites, in the structure's order.", "The formation energy is relative to double hcp La, fcc Au and diamond Ge.", "Our list of phases has no other structure of this formula, so none was compared."], "structure": {"cell": {"a": 10.143, "b": 12.779, "c": 6.561}, "sites": [["La", "8j", 0.2407, 0.3786, 0], ["Au", "4a", 0, 0, 0.25], ["Au", "8j", 0.1196, 0.6325, 0], ["Ge", "4b", 0.5, 0, 0.25], ["Ge", "8g", 0, 0.2389, 0.25], ["Ge", "8j", 0.1347, 0.1182, 0]], "relaxed_in": "r²SCAN", "before_relaxation": {"source": "a calculated one from the Alexandria database", "space_group": "Ibam", "cell": {"a": 10.288, "b": 12.936, "c": 6.526}, "sites": [["La", "8j", 0.2426, 0.3787, 0], ["Au", "4a", 0, 0, 0.25], ["Au", "8j", 0.1216, 0.6321, 0], ["Ge", "4b", 0.5, 0, 0.25], ["Ge", "8g", 0, 0.2404, 0.25], ["Ge", "8j", 0.1348, 0.1197, 0]]}}, "values": {"formation_energy_eV_per_atom": -0.551, "energy_above_hull_meV_per_atom": 66, "cohesive_energy_eV_per_atom": 4.3, "band_gap_eV": 0.0, "states_at_fermi_level_per_eV_per_atom": 0.29, "unenhanced_sommerfeld_coefficient_mJ_per_K2_per_mol_of_atoms": 0.69, "density_g_per_cm3": 9.62, "volume_Å3_per_atom": 21.26, "magnetic_order": "none", "formation_energy_with_spin_orbit_eV_per_atom": -0.568, "band_gap_with_spin_orbit_eV": 0.0, "states_at_fermi_level_with_spin_orbit_per_eV_per_atom": 0.29, "dimensions_of_bonding": 3, "is_polar": false, "nearest_neighbours_Å": {"Au–Ge": 2.5, "La–Ge": 3.31}, "neighbours": {"La": "10 Ge at 3.31 to 3.52 Å and 7 Au at 3.45 to 3.66 Å [1 more Ge at 4.00 Å]", "Au1": "6 Ge (4 at 2.61 and 2 at 3.05 Å), 2 Au at 3.28 Å and 4 La at 3.47 Å", "Au2": "5 Ge (1 at 2.50, 2 at 2.62 and 2 at 2.65 Å) and 5 La at 3.45 to 3.66 Å", "Ge1": "4 Au at 2.65 Å, 4 Ge (2 at 3.28 and 2 at 3.34 Å) and 4 La at 3.33 Å", "Ge2": "3 Au (2 at 2.62 and 1 at 3.05 Å), 2 Ge at 2.63 Å and 4 La at 3.44 Å [3 more Ge at 3.28 to 3.34 Å]", "Ge3": "3 Au (1 at 2.50 and 2 at 2.61 Å), 2 Ge at 2.63 Å and 4 La (1 at 3.31, 1 at 3.50 and 2 at 3.52 Å) [1 more La at 4.00 Å]"}, "lowest_mixture_of_other_formulas": [{"formula": "La3Au4Ge4", "space_group": "C2/m", "share_of_atoms": 0.55, "formation_energy_eV_per_atom": -0.829, "structure_is_from": "Alexandria"}, {"formula": "LaAu2Ge2", "space_group": "I4/mmm", "share_of_atoms": 0.25, "formation_energy_eV_per_atom": -0.643, "structure_is_by_analogy": true}, {"formula": "Ge", "share_of_atoms": 0.2}], "energy_above_that_mixture_meV_per_atom": 66}, "notes_on_the_results": {"notes": ["The relaxed crystal is itself among the listed phases, one from Alexandria.", "No lower state came from starting with parallel or opposed spins.", "Its electrons could fill whole bands, but these overlap the next by at least 0.94 eV."]}, "run_times": {"relaxation_and_ground_state": ["The learned potential PET-MAD, first guess at the structure, which DFT may not use (20 atoms): 13 s on 4 vCPUs (Intel Xeon).", "Our DFT code, r²SCAN single point, 2 runs (20 atoms): 43 s (24 k-points, spin-polarised) and 48 s (96 k-points, light settings) on 4 vCPUs (Intel Xeon).", "Our DFT code, r²SCAN single point, 9 runs: from 18 s (20 atoms, 96 k-points, spin-polarised, light settings) to 97 s (40 atoms, 48 k-points, spin-polarised, light settings) on 16 vCPUs (Intel Xeon), summing to 5.6 min.", "Our DFT code, r²SCAN relaxation (20 atoms, 96 k-points, 5 steps): 25 s on 16 vCPUs (Intel Xeon).", "Our DFT code, r²SCAN single point with band energies (20 atoms, 96 k-points, bands at 102 k-points): 45 s on 16 vCPUs (Intel Xeon).", "Our DFT code, r²SCAN single point with density of states (20 atoms, 45 k-points, 360-point k-mesh for the density of states): 32 s on 16 vCPUs (Intel Xeon).", "Our DFT code, r²SCAN+SOC single point with density of states (20 atoms, 45 k-points, 360-point k-mesh for the density of states): 2.1 min on 16 vCPUs (Intel Xeon).", "Together these used 2.6 vCPU-hours."]}}